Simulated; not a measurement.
{"formula": "TaV5Mo4", "space_group": "P4/mmm", "property": "electric field gradients and quadrupole couplings", "method": {"name": "r²SCAN", "program": "dft", "known_error": "In our tests on 74 crystals, 83 quadrupole couplings of various elements lay typically 10% from the measured ones, and within 25% four times in five, though small ones can be far off."}, "notes": ["The gradients are for atoms at rest. Vzz is the tensor's principal value of largest size. A coupling is the size of eQVzz/h, for the isotope's tabulated quadrupole moment Q (Stone, IAEA, INDC(NDS)-0833, 2021). A site's number counts its element's sites in the structure's order.", "Spin–orbit coupling is left out, which can move the gradients at and beside Ta. In our tests it moved some heavy elements' by next to nothing, and Bi's in Bi₂Se₃ by over half."], "caution": "Some of these results are doubtful; see the notes after them.", "structure": {"cell": {"a": 3.069, "c": 15.456}, "sites": [["Ta", "1a", 0, 0, 0], ["V", "1d", 0.5, 0.5, 0.5], ["V", "2h", 0.5, 0.5, 0.1083], ["V", "2h", 0.5, 0.5, 0.3033], ["Mo", "2g", 0, 0, 0.203], ["Mo", "2g", 0, 0, 0.4014]], "relaxed_in": "r²SCAN", "starting_structure": "a calculated one from the Alexandria database"}, "values": {"sites": {"Ta": {"Vzz_1e21_V_per_m2": -1.05, "asymmetry": 0.0, "isotope": "181Ta", "quadrupole_coupling_size_MHz": 80.4, "highest_NQR_line_MHz": 17.2}, "V1": {"Vzz_1e21_V_per_m2": -0.2, "asymmetry": 0.0, "Vzz_axis": "along c", "isotope": "51V", "quadrupole_coupling_size_MHz": 0.256, "highest_NQR_line_MHz": 0.055}, "V2": {"Vzz_1e21_V_per_m2": 1.12, "asymmetry": 0.0, "Vzz_axis": "along c", "isotope": "51V", "quadrupole_coupling_size_MHz": 1.41, "highest_NQR_line_MHz": 0.302}, "V3": {"Vzz_1e21_V_per_m2": -0.55, "asymmetry": 0.0, "Vzz_axis": "along c", "isotope": "51V", "quadrupole_coupling_size_MHz": 0.688, "highest_NQR_line_MHz": 0.147}, "Mo1": {"Vzz_1e21_V_per_m2": -0.29, "asymmetry": 0.0, "isotope": "95Mo", "quadrupole_coupling_size_MHz": 0.154, "highest_NQR_line_MHz": 0.046}, "Mo2": {"Vzz_1e21_V_per_m2": null}}}, "ground_state": {"method": "r²SCAN", "program": "dft", "energy_above_hull_meV_per_atom": 43, "magnetic_order": "none"}, "notes_on_the_results": {"notes": ["In 10²¹ V/m², Vzz comes out as +0.16 (asymmetry 0.00) at Mo2. That isn't given as a value, since it changes much with the k-points.", "At V1, a coarser mesh of k-points changes the gradient by 8%.", "By Löwdin's projections, V1's d orbitals hold 3.91 electrons, and dxy + dx²−y² − (dxz + dyz)/2 − dz² is −0.01, with z along the axis of Vzz; V2's d orbitals hold 3.96 electrons, and dxy + dx²−y² − (dxz + dyz)/2 − dz² is +0.02, with z along the axis of Vzz; V3's d orbitals hold 3.91 electrons, and dxy + dx²−y² − (dxz + dyz)/2 − dz² is −0.01, with z along the axis of Vzz. These counts move charge from anions to cations, so they compare only between sites with like neighbours, and to about 0.03 electron. A positive imbalance makes Vzz more positive, but uneven p orbitals, which aren't counted, often outweigh it.", "At Ta and Mo1, a coarser mesh of k-points may change the gradient by up to a quarter, or by 0.04 × 10²¹ V/m² where it is small."]}, "run_times": {"this_property": ["r²SCAN single point with electric field gradients (10 atoms, 2,888 k-points): 17 s on 16 vCPUs (AMD EPYC).", "r²SCAN single point with electric field gradients (10 atoms, 1,350 k-points): 50 s on 4 vCPUs (AMD EPYC).", "r²SCAN single point (10 atoms, 576 k-points): 28 s on 4 vCPUs (AMD EPYC).", "Together these used 9.7 vCPU-minutes."]}}